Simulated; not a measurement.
{"formula": "MnO2", "space_group": "I4/m", "property": "lattice thermal conductivity", "of": {"temperature_K": 300}, "method": {"name": "the phonons' Boltzmann equation with three-phonon, four-phonon and isotope scattering but none by spins, and wave-like tunnelling between branches, on forces from r²SCAN+U", "program": "The DFT code, phono3py 4.13 and FourPhonon 1.3, with our own scripts for the force constants", "known_error": "In our test of r²SCAN near 300 K on 44 crystals that are bonded in three dimensions, it lay typically 13% above single crystals' measured values and 50% above polycrystals', and one in ten was off by a factor of 2. None of those was a metal or a magnet, or held hydrogen."}, "notes": ["The conductivity is a mean over directions, for the perfect lattice as it is at 0 K, whether or not that survives to this temperature.", "The force constants were fitted to the forces in 118 randomly displaced supercells, with Born charges found by perturbation theory with PBEsol+U, on the crystal as relaxed in that, with a U of 3.9 eV on Mn.", "The forces are those of the antiferromagnetic state that was calculated, at 0 K. Heat that the spins carry is left out, and so is their scattering of phonons. That scattering would lower the lattice's part, above all where the spins are disordered. In our test at 300 K, MnF₂, MnO and MnTe, and NiO and Fe₂O₃ with a U, came out at 0.7 to 1.4 times their measured conductivities, but Cr₂O₃ at 3.4 times.", "The strongest bonds set the cubic forces' share, which says little of a loosely held atom.", "The carriers' medians are weighted by the heat that each mode carries, and that of the free path needn't be the product of the other two. These medians follow whichever modes still carry the heat, so more scattering can raise them.", "The carriers' speed along a direction is only its part that way, and the figures that name no direction are of the mean.", "Branches are counted from the lowest at each wavevector.", "The phonons' mesh has 750 wavevectors, and a listed mode's share of the heat is that of all its equivalent wavevectors together. The modes nearest Γ also stand for the longer waves that the mesh misses, so their shares, and those of the lowest frequencies, depend on the mesh.", "The grains' walls are taken to scatter every phonon. The values by axis within one grain include tunnelling.", "An element's sites are numbered in the order in which the structure lists them.", "The heat capacity and the diffusivity too are the vibrations' alone.", "Wavevectors q are in the reciprocal axes of the conventional cell.", "The remaining notes are on the crystal's structure and ground state.", "In our tests on oxides, the gap in r²SCAN with a U missed measured ones by 0.5 eV on average, and was about as often too wide as too narrow.", "r²SCAN+U can choose the wrong magnetic order, or give one to a crystal that really has none."], "caution": "The crystal's structure or ground state is in some doubt; see the notes after the results.", "structure": {"cell": {"a": 9.717, "c": 2.863}, "sites": [["Mn", "8h", 0.1513, 0.3323, 0], ["O", "8h", 0.0426, 0.6624, 0], ["O", "8h", 0.2966, 0.6555, 0]], "relaxed_in": "r²SCAN+U (U = 1.7 eV on Mn)", "starting_structure": "a calculated one from the Materials Project"}, "values": {"conductivity_W_per_m_K": 62, "conductivity_by_axis_W_per_m_K": {"a": 36, "b": 36, "c": 110}, "isotopically_pure_conductivity_W_per_m_K": 62, "conductivity_in_100_nm_grains_W_per_m_K": 26, "conductivity_by_axis_within_one_100_nm_grain_W_per_m_K": {"a": 13, "b": 13, "c": 54}, "frequency_below_which_heat_is_carried_in_100_nm_grains_cm-1": {"50%": 167, "90%": 333}, "percent_of_heat_by_the_lowest_three_branches_in_100_nm_grains": 52, "lattice_thermal_diffusivity_mm2_per_s": 25, "isochoric_heat_capacity_MJ_per_m3_K": 2.51, "heat_carriers": {"median_free_path_nm": 140, "median_speed_km_per_s": 4.5, "median_lifetime_ps": 27, "percent_of_heat_capacity_that_carries_half_the_heat": 1.6}, "heat_carriers_along_the_best_direction": {"median_speed_km_per_s": 4.1, "median_lifetime_ps": 20, "percent_of_heat_capacity_that_carries_half_the_heat": 2.0}, "heat_carriers_along_the_worst_direction": {"median_speed_km_per_s": 3.1, "median_lifetime_ps": 52, "percent_of_heat_capacity_that_carries_half_the_heat": 0.41}, "frequency_below_which_heat_is_carried_cm-1": {"50%": 102, "90%": 259}, "percent_of_heat_by_frequency_cm-1": {"0 to 50": 22, "50 to 100": 28, "100 to 150": 15, "150 to 200": 16, "200 to 250": 9, "250 to 300": 5, "300 to 350": 3, "over 350": 4}, "percent_of_heat_by_branch": {"1": 27, "2": 24, "3": 23, "4": 5, "5": 5, "6": 3, "7 to 36": 13}, "modes_that_carry_the_most_heat": [{"branch": 3, "at": "q = (1/5, 0, 1/15)", "equivalent_wavevectors": 8, "frequency_cm-1": 86, "speed_km_per_s": 8.7, "lifetime_ps": 56, "percent_of_heat": 3.8}, {"branch": 1, "at": "q = (1/5, 0, 0)", "equivalent_wavevectors": 4, "frequency_cm-1": 22, "speed_km_per_s": 4.2, "lifetime_ps": 410, "percent_of_heat": 3.4}, {"branch": 1, "at": "q = (1/5, 0, 1/15)", "equivalent_wavevectors": 8, "frequency_cm-1": 42, "speed_km_per_s": 4.6, "lifetime_ps": 150, "percent_of_heat": 2.9}, {"branch": 3, "at": "q = (1/5, 0, 0)", "equivalent_wavevectors": 4, "frequency_cm-1": 43, "speed_km_per_s": 6.4, "lifetime_ps": 140, "percent_of_heat": 2.8}, {"branch": 2, "at": "q = (1/5, 0, 0)", "equivalent_wavevectors": 4, "frequency_cm-1": 32, "speed_km_per_s": 4.6, "lifetime_ps": 270, "percent_of_heat": 2.8}, {"branch": 2, "at": "q = (1/5, 0, 1/15)", "equivalent_wavevectors": 8, "frequency_cm-1": 46, "speed_km_per_s": 4.7, "lifetime_ps": 130, "percent_of_heat": 2.5}, {"branch": 3, "at": "q = (0, 0, 1/15)", "equivalent_wavevectors": 2, "frequency_cm-1": 74, "speed_km_per_s": 9.4, "lifetime_ps": 84, "percent_of_heat": 2.1}, {"branch": 3, "at": "q = (1/5, 1/5, 1/15)", "equivalent_wavevectors": 8, "frequency_cm-1": 97, "speed_km_per_s": 8.0, "lifetime_ps": 38, "percent_of_heat": 1.9}], "heat_capacity_weighted_anharmonic_linewidth_percent_of_frequency": 0.43, "cubic_forces_at_classical_thermal_displacements_percent_of_harmonic": 13, "four_phonon_percent_of_heat_carrying_phonons_scattering": 2, "tunnelling_percent_of_conductivity": 0}, "measured": ["Measured: thermal conductivity 0.65 W/(m K) (α, 300 K, n-type, hydrothermally synthesized sample)."], "ground_state": {"method": "r²SCAN+U", "program": "dft", "energy_above_hull_meV_per_atom": 8, "magnetic_order": "antiferromagnetic"}, "notes_on_the_results": {"notes": ["The conductivity would be 3% higher without four-phonon scattering, and 4% lower in the relaxation-time approximation.", "Our own correction for the longest sound waves, which phono3py's mesh samples poorly, gives 12% of the conductivity.", "By the fitted force constants, the lowest optical mode at Γ is 170 cm⁻¹, moving the atoms mostly along c, with 74% of its kinetic energy on Mn and 26% on O (19% on O2); and the lowest mode of the waves that double the cell, at q = (1/2, 1/2, 0), is 61 cm⁻¹, moving the atoms mostly perpendicular to c, with 59% of its kinetic energy on Mn and 41% on O (26% on O1 and 14% on O2). A mode can be low because its atoms are heavy, so these shares needn't show which atom is held most loosely.", "A separate calculation of its harmonic spectrum, by frozen waves, found no imaginary mode at its own wavevectors.", "The remaining notes are on the crystal's structure and ground state.", "The crystal lies 8 meV per atom above another structure of this formula, a measured one (COD 1514234) in space group P4_2/mnm."]}, "run_times": {"this_property": ["Drawing of randomly displaced supercells: 2 s on 4 vCPUs (AMD EPYC).", "r²SCAN+U single point, 122 runs (spin-polarised): from 10 s (60 atoms, 2×2×2 k-mesh) to 43 s (60 atoms, 18 k-points) on 16 vCPUs (AMD EPYC), summing to 44 min.", "PBEsol+U single point (12 atoms, 81 k-points, spin-polarised): 9 s on 4 vCPUs (AMD EPYC).", "PBEsol+U single point (12 atoms, 324 k-points, spin-polarised): 8 s on 16 vCPUs (AMD EPYC).", "PBEsol+U relaxation (12 atoms, 81 k-points, spin-polarised, 5 steps): 10 s on 16 vCPUs (AMD EPYC).", "PBEsol+U single point with band energies, 2 runs (12 atoms, 324 k-points, spin-polarised): 11 s (bands at 91 k-points) and 15 s (bands at 145 k-points) on 16 vCPUs (AMD EPYC).", "PBEsol+U DFPT permittivity and Born charges with their ground state (12 atoms, 135 k-points, further k-points of its own for the field's response, spin-polarised): 28 s on 16 vCPUs (AMD EPYC).", "phono3py and FourPhonon, phonon Boltzmann transport with three-phonon scattering and randomly sampled four-phonon processes, after a fit of force constants to given forces (12 atoms, 750 three-phonon q-points): 2.6 min on 16 vCPUs (AMD EPYC).", "Together these used 13 vCPU-hours."]}}